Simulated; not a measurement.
{"formula": "BaFeSi4O10", "space_group": "P4/ncc", "property": "the elastic constants, and the bulk, shear and Young's moduli", "method": {"name": "small strains, starting from the crystal as relaxed in AM05", "program": "VASP 6.6.1", "run_in": "AM05", "as_run": ["VASP strained the relaxed crystal, in AM05."], "by_quantity": ["bulk modulus: AM05, Hill's mean"], "in_general": "The cell is strained slightly along each independent direction, its atoms are relaxed, and the elastic constants are read from the stresses, in the ground state's own method and magnetic order. The moduli are Hill's means for a dense polycrystal at 0 K. They say how a perfect crystal gives at first, and nothing of when it yields or breaks. Our DFT code, VASP or ABINIT gives the forces and stresses, and our own scripts fit the constants to them. Outside our DFT code they also relax the atoms, and they correct VASP's stress for its cutoff."}, "notes": ["VASP strained the relaxed crystal, in AM05."], "values": {"bulk_modulus_in_GPa": 85, "shear_modulus_in_GPa": 28, "Young's_modulus_in_GPa": 75}, "structure": {"origin_choice": 2, "cell": {"a": 7.529, "c": 16.35}, "sites": [["Ba", "4b", 0.75, 0.25, 0], ["Fe", "4c", 0.25, 0.25, 0.0918], ["Si", "16g", 0.0143, 0.0675, 0.3452], ["O", "8f", 0.5314, 0.4686, 0.25], ["O", "16g", 0.0013, 0.218, 0.8635], ["O", "16g", 0.0224, 0.1201, 0.0911]], "relaxed_in": "AM05", "starting_structure": "a measured one from the Crystallography Open Database"}, "notes_on_the_results": {"notes": ["Elastic constants in GPa (atoms relaxed under strains of about 1%, x along a and y in the plane of a and b): C₁₁ = 165, C₁₂ = 83.4, C₁₃ = 55.5, C₃₃ = 92.7, C₄₄ = 16.9, C₆₆ = 41.7.", "A polycrystal, by Hill's mean: bulk modulus 84.9 GPa, shear modulus 27.7 GPa, Young's modulus 74.9 GPa, Poisson's ratio 0.35."]}, "run_times": {"this_calculation": ["The learned potential PET-OMat, finite-difference Hessian to precondition DFT's relaxation, 5 runs (64 atoms): 14 to 22 s each on 4 vCPUs (Intel Xeon), summing to 91 s.", "VASP, AM05 relaxation in a fixed cell for the elastic constants, 5 runs (64 atoms, 64 k-points, spin-polarised): from 57 min (3 steps) to 6.7 h (8 steps) on 32 vCPUs, summing to 18 h.", "VASP, AM05 single point for the elastic constants (64 atoms, 64 k-points, spin-polarised): 32 min on 32 vCPUs (Intel Xeon).", "Together these used 608 vCPU-hours."]}}